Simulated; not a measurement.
{"formula": "Mg14TiZn", "space_group": "P-6m2", "property": "magnetic ground state among collinear orders", "method": {"name": "r²SCAN", "program": "dft", "known_error": "On metals with no moment on V to Ni or in an f shell in our tests, it told rightly whether a magnet has a net moment or is an antiferromagnet in 4 of 7, gave moments to 7 of 18 that have no magnetic order, and made weak magnets' moments several times too large. Its competing phases and elements may have used any of our builds. Put on one zero, their energies agreed within 0.13 meV per atom in nine of ten, but about one magnetic run in fifty ended in another state."}, "notes": ["The moments are spins alone, and a site's is that within a sphere whose radius is about 0.4 of its atom's shortest bond.", "r²SCAN can give a metal moments that are too large, or that the real one lacks, and can choose the wrong order."], "caution": "Some of these results are doubtful; see the notes after them.", "values": {"magnetic_order": "antiferromagnetic", "kind_of_order_is_decided_in_this_method": true, "net_moment_μB_per_formula_unit": 0.0, "site_moments_μB": {"Ti": [1.63, -1.63]}, "list_of_orders": [{"order": "the ground state's order (spins opposed in 2/3 of the Ti–Ti pairs at 6.28 Å and all at 10.04 Å)", "energy_meV_per_magnetic_atom": -60}, {"order": "spins opposed in 2/3 of the Ti–Ti pairs at 6.28 Å and none at 10.04 Å", "energy_meV_per_magnetic_atom": -45}, {"order": "spins opposed in none of the Ti–Ti pairs at 6.28 Å and all at 10.04 Å", "energy_meV_per_magnetic_atom": -31}, {"order": "parallel spins (1.3 μB on Ti)", "energy_meV_per_magnetic_atom": 0}]}, "structure": {"cell": {"a": 6.293, "c": 10.029}, "sites": [["Mg", "2g", 0, 0, 0.245], ["Mg", "3j", 0.8305, 0.1695, 0], ["Mg", "3k", 0.8349, 0.1651, 0.5], ["Mg", "6n", 0.4951, 0.5049, 0.2529], ["Ti", "1c", "1/3", "2/3", 0], ["Zn", "1d", "1/3", "2/3", 0.5]], "relaxed_in": "r²SCAN", "starting_structure": "a calculated one from the Alexandria database"}, "ground_state": {"method": "r²SCAN", "program": "dft", "energy_above_hull_meV_per_atom": 70}, "notes_on_the_results": {"notes": ["By their coarse meshes of k-points, the list's energies can be several meV off.", "Spins are opposed in 2/3 of the Ti–Ti pairs at 6.29 Å. The spins form alternating (101) layers, 4.8 Å apart.", "This is the lowest state found from five collinear starts. The list's distances and energies, per Ti, are from rougher runs with fewer k-points, on the structure relaxed from parallel spins. With the two compared states relaxed and with the full k-points, this state lies 79 meV per Ti below parallel spins. The list leaves out the state without moments, which lies at +103.", "By our own fit to the orders' energies, the Ti–Ti pairs at 6.28 Å favour opposed spins, yet this order has 1/3 of them parallel. So a non-collinear order, which this search leaves out, is likely to be lower.", "In its magnetic order, a distortion strains the crystal by up to 0.3% and shifts atoms by up to 0.01 Å, which is averaged out in the structure that is given."]}}